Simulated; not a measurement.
{"formula": "RhPb", "space_group": "P6/mmm", "property": "relaxed structure and ground state", "method": {"name": "r²SCAN+D4", "program": "dft", "in_general": "The crystal is relaxed with density functional theory in a plane-wave PAW code, using r²SCAN+D4, with spin. That is r²SCAN, a meta-GGA functional, with the D4 correction for dispersion forces. DFT starts from a learned potential's guess (PET-MAD or PET-OMat) where that lies near the starting structure, and from the starting structure too where the guess goes far. A few collinear magnetic orders are tried wherever a moment survives, and the relaxation keeps the starting symmetry unless such an order lowers it. All this is at 0 K, for perfectly ordered crystals, without zero-point energy, spin–orbit coupling or a Hubbard U. D4 adds an attraction between pairs of atoms, whose strength goes by their elements, their numbers of neighbours and their estimated charges, and a term for triples. For many elements the pairs' strength can change abruptly with the number of neighbours, which put steps of up to 40 meV per atom in the energies of their measured crystals as we scaled the cells. Such steps turned up with Be, Na, Mg, K, Ca, Cr, Mn, Fe, Co, Ni, Rb, Sr, Tc, Ru, Pd, In, Sn, Cs, Ba, Eu, Re, Os, Tl and Pb, though seldom with some of them. Smaller ones, of up to about 7 meV per atom, also turned up with some of the other elements, most often Mo and W."}, "notes": ["The dispersion term of r²SCAN+D4 can change abruptly with an atom's number of neighbours. As we scaled measured crystals' cells, this put steps of up to 13 meV per atom in the energies of some with Pb. We didn't check this crystal or its elements' references for such a step. One could make its cell and energy wrong."], "values": {"volume_Å3_per_atom": 20.73, "density_g_per_cm3": 12.42, "formation_energy_eV_per_atom": -0.132, "band_gap_eV": 0.0, "magnetic_order": "none"}, "structure": {"cell": {"a": 5.686, "c": 4.443}, "sites": [["Rh", "3f", 0.5, 0, 0], ["Pb", "1a", 0, 0, 0], ["Pb", "2d", "1/3", "2/3", 0.5]], "relaxed_in": "r²SCAN+D4", "starting_structure": "a measured one from the Crystallography Open Database", "before_relaxation": {"space_group": "P6/mmm", "cell": {"a": 5.678, "c": 4.428}, "sites": [["Rh", "3f", 0.5, 0, 0], ["Pb", "1a", 0, 0, 0], ["Pb", "2d", "1/3", "2/3", 0.5]]}}, "measured": ["Measured at an unlisted temperature: a = 5.678 Å and c = 4.428 Å (Zeitschrift für Metallkunde 63, 751, 1972; COD 1537877). The relaxed volume is 0.6% larger."], "notes_on_the_results": {"notes": ["Relaxed RhPb: space group P6/mmm, 6 atoms in the primitive cell, 20.73 Å³ per atom, 12.42 g/cm³", "Neighbours: Rh has 6 Pb (4 at 2.76 and 2 at 2.84 Å) and 4 Rh at 2.84 Å. Pb1 has 6 Rh at 2.84 Å. Pb2 has 6 Rh at 2.76 Å and 3 Pb at 3.28 Å.", "Formation energy: −0.132 eV per atom, from fcc Rh (space group Fm-3m) and fcc Pb (space group Fm-3m).", "Magnetism: no moments. No lower state came from starting with parallel spins.", "Band gap (r²SCAN+D4): none, so it is a metal. The density of states at the Fermi level, averaged over about 0.1 eV, is 0.32 per eV per atom."]}, "run_times": {"this_calculation": ["r²SCAN+D4 single point, 5 runs (6 atoms): from 6 s (80 k-points, spin-polarised) to 12 s (288 k-points, spin-polarised, light settings) on 4 vCPUs (AMD EPYC), summing to 44 s.", "r²SCAN+D4 relaxation (6 atoms, 441 k-points, 5 steps): 9 s on 4 vCPUs (AMD EPYC).", "r²SCAN+D4 relaxation (6 atoms, 891 k-points, 4 steps): 5 s on 16 vCPUs (AMD EPYC).", "r²SCAN+D4 single point with band energies (6 atoms, 441 k-points, bands at 166 k-points): 16 s on 4 vCPUs (Intel Xeon).", "Together these used 5.9 vCPU-minutes."]}}